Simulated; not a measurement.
{"formula": "LaIrIn4", "space_group": "Cmcm", "property": "orbital make-up of the electronic states", "method": {"name": "r²SCAN, with Löwdin's projections of the states", "program": "our DFT code", "known_error": "In our tests on 61 crystals, our DFT code and VASP agreed within 0.05 eV on a centre and 1 point on a share nine times in ten, but another choice of orbitals often changes a share by 10 to 60% of itself, and typically moves a centre by 0.1 eV, or by 0.3 for an early metal's d and 0.7 for a metal's p."}, "notes": ["Our DFT code projects the states on free atoms' orbitals, made orthogonal by Löwdin's method, and our own script averages over energy, so counts and shares are approximate.", "A shell's centre is the mean energy of the middle 80% of its filled states, over all its element's atoms, and its marks are the means around their 10% and 90% points. Its count includes its share of the bonds, so a formally empty shell has one too.", "Energies are from the Fermi level, and states are counted down to −12 eV, or −17 for La 5d, In 5s and In 5p. A shell may have gaps between its marks, so its centre is a mean and needn't be a level. Weight in a distant band can pull a mark far out, and the centre too.", "Densities of states are of both spins, and are converged to about 5%, except beside narrow peaks and in dips. Those at the Fermi level are averaged over about 0.1 eV, so beside a steep edge they take in its tail.", "The rest of the states lies in shells that aren't named, such as most elements' outer s, or in no orbital, as between the atoms. Most metals' empty p shells aren't projected on, so their neighbours' counts and shares take in part of that weight.", "The d shell of La is wide enough to take in part of the neighbours' states, so its weight in the filled states and at the Fermi level can be too high.", "The f shell of La is empty in the free atom, so its count is mixed in from other states, and its weight in the filled states and at the Fermi level depends much on the projection.", "These states are calculated without spin–orbit coupling, which would split In 5p and Ir 5d."], "values": {"filled_shells": {"La 5d": {"electrons_per_atom": 2.2, "centre_eV": -2.3, "lower_mark_eV": -6.2, "upper_mark_eV": -0.4}, "La 4f": {"electrons_per_atom": 0.2, "centre_eV": -1.41, "lower_mark_eV": -4.0, "upper_mark_eV": -0.2}, "Ir 5d": {"electrons_per_atom": 8.1, "centre_eV": -2.44, "lower_mark_eV": -4.1, "upper_mark_eV": -1.1}, "In 5s": {"electrons_per_atom": 1.1, "centre_eV": -5.63, "lower_mark_eV": -8.5, "upper_mark_eV": -2.1}, "In 5p": {"electrons_per_atom": 1.9, "centre_eV": -3.07, "lower_mark_eV": -7.2, "upper_mark_eV": -0.6}}, "states_at_the_fermi_level_per_eV_per_atom": 0.34, "mean_states_per_eV_per_atom_in_ranges_from_the_fermi_level": {"−1.5 to 0 eV": 0.57, "−0.3 to 0 eV": 0.37, "0 to 0.3 eV": 0.35, "0 to 1.5 eV": 0.42}, "shares_at_the_fermi_level_percent": {"In 5p": 45, "La 5d": 20, "Ir 5d": 17, "In 5s": 9, "La 4f": 5, "the rest": 4}, "states_at_the_fermi_level_per_eV_per_atom_of_its_element": {"La 5d": 0.41, "La 4f": 0.094, "Ir 5d": 0.35, "In 5s": 0.043, "In 5p": 0.22}}, "structure": {"cell": {"a": 4.538, "b": 17.007, "c": 7.426}, "sites": [["La", "4c", 0, 0.3747, 0.25], ["Ir", "4c", 0, 0.7264, 0.25], ["In", "4a", 0, 0, 0], ["In", "4c", 0, 0.5701, 0.25], ["In", "8f", 0, 0.1856, 0.0507]], "relaxed_in": "r²SCAN", "starting_structure": "a calculated one from the Alexandria database"}, "ground_state": {"method": "r²SCAN", "program": "our DFT code", "energy_above_hull_meV_per_atom": 0, "magnetic_order": "none"}, "notes_on_the_results": {"notes": ["Within 1.5 eV of the Fermi level the density of states, per eV and atom and averaged over about 0.1 eV, is highest (0.78) at the upper end of that range. Within 1.5 eV of the Fermi level it is lowest (0.28) at +0.75 eV."]}, "run_times": {"this_property": ["Our DFT code, r²SCAN single point with density of states (12 atoms, 320 k-points, 2,025-point k-mesh for the density of states): 46 s on 16 vCPUs (AMD EPYC)."]}}